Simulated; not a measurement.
{"formula": "Cs4MnSb2Br12", "space_group": "R-3m", "property": "orbital make-up of the electronic states", "method": {"name": "r²SCAN+U+rVV10 (U = 1.7 eV on Mn), with Löwdin's projections of the states", "program": "our DFT code", "known_error": "In our tests on eleven compounds of Cr to Ni, VASP's U, which acts on other orbitals than our DFT code's, gave the d states 1 to 9 points more of the valence edge, in one made the lowest empty state another band's, and moved the d states' centre up by up to 0.4 eV and the anion's p down by up to 0.6 in the five where those were compared, while another choice of orbitals often changes a share by 10 to 60% of itself."}, "notes": ["Our DFT code projects the states on free atoms' orbitals, made orthogonal by Löwdin's method, and our own script averages over energy, so counts and shares are approximate.", "A shell's centre is the mean energy of the middle 80% of its filled states, over all its element's atoms, and its marks are the means around their 10% and 90% points. Its count includes its share of the bonds, so a formally empty shell has one too.", "Energies are from the valence-band top, and states are counted down to −12 eV, or −17 for Cs 5p, Sb 5s, Sb 5p and Br 4p. A shell may have gaps between its marks, so its centre is a mean and needn't be a level. Weight in a distant band can pull a mark far out, and the centre too.", "The U lowers the filled states of the shell that it acts on and raises the empty ones, so these figures depend on its size.", "The shares of the highest filled and the lowest empty state are means over any states that are degenerate with them. Those within 0.3 eV can differ, since a flatter band nearby can outweigh that state.", "The rest of the states lies in shells that aren't named, such as most elements' outer s, or in no orbital, as between the atoms. Most metals' empty p shells aren't projected on, so their neighbours' counts and shares take in part of that weight.", "The empty d shell of Cs isn't projected on, so the other atoms' shares take in part of that weight.", "These states are calculated without spin–orbit coupling, which would split Br 4p, Cs 5p and Sb 5p.", "The remaining notes are on the crystal's structure and ground state.", "In our tests on five chlorides and bromides, the gap in r²SCAN with a U was up to 1.5 eV too narrow.", "r²SCAN+U+rVV10 can choose the wrong magnetic order, or give one to a crystal that really has none."], "values": {"filled_shells": {"Cs 5p": {"electrons_per_atom": 6.0, "centre_eV": -7.59, "lower_mark_eV": -7.7, "upper_mark_eV": -7.5}, "Mn 3d": {"electrons_per_atom": 5.2, "centre_eV": -3.66, "lower_mark_eV": -4.7, "upper_mark_eV": -1.6}, "Sb 5s": {"electrons_per_atom": 1.9, "centre_eV": -7.87, "lower_mark_eV": -12.2, "upper_mark_eV": -0.7}, "Sb 5p": {"electrons_per_atom": 2.2, "centre_eV": null, "lower_mark_eV": null, "upper_mark_eV": -2.7}, "Br 4p": {"electrons_per_atom": 5.5, "centre_eV": -2.27, "lower_mark_eV": -4.2, "upper_mark_eV": -1.2}}, "shares_within_0.3_eV_of_the_valence_band_top_percent": {"Br 4p": 71, "Sb 5s": 15, "Mn 3d": 10, "Sb 5p": 2, "the rest": 2}, "shares_within_0.3_eV_of_the_conduction_band_bottom_percent": {"Sb 5p": 55, "Br 4p": 22, "Mn 3d": 2, "Sb 5s": 1, "the rest": 21}, "shares_of_the_highest_filled_state_percent": {"Br 4p": 72, "Sb 5s": 16, "Mn 3d": 10, "Sb 5p": 1, "the rest": 1}, "shares_of_the_lowest_empty_state_percent": {"Sb 5p": 57, "Br 4p": 19, "Mn 3d": 1, "the rest": 22}}, "structure": {"cell": {"a": 7.791, "c": 38.227}, "sites": [["Cs", "6c", 0, 0, 0.1233], ["Cs", "6c", 0, 0, 0.3738], ["Mn", "3a", 0, 0, 0], ["Sb", "6c", 0, 0, 0.2449], ["Br", "18h", 0.1606, 0.8394, 0.9597], ["Br", "18h", 0.1648, 0.8352, 0.2071]], "relaxed_in": "r²SCAN+U+rVV10 (U = 1.7 eV on Mn)", "starting_structure": "a guess, made by putting other elements into another crystal's structure, and relaxing or resizing it with learned potentials"}, "ground_state": {"method": "r²SCAN+U+rVV10", "program": "our DFT code", "energy_above_hull_meV_per_atom": 5, "magnetic_order": "antiferromagnetic"}, "notes_on_the_results": {"notes": ["Part of Sb 5p lies far down, among the s bands, which pull its lower mark down to −13.7 eV, and can pull its centre too, which comes out at −5.00 eV, so neither is given as a value.", "The highest energy at which Cs 5p holds most of the states is −7.52 eV, and the next band begins 2.45 eV above that.", "The remaining notes are on the crystal's structure and ground state.", "The spins lie 7.8 Å or more apart and hardly couple, so they would be paramagnetic at all but the lowest temperatures."]}, "run_times": {"this_property": ["Our DFT code, r²SCAN+U+rVV10 single point with density of states (38 atoms, 48 k-points, 320-point k-mesh for the density of states, spin-polarised): 4.2 min on 16 vCPUs (AMD EPYC)."]}}